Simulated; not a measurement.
{"title": "Ligand exchange on a hydrogen-ended face, on Si(100)-(2×1), with one H on each dimer atom: SiH₂Me₂ binds at Si–H and loses H as H₂", "sort": "ligand exchange on a hydrogen-ended face", "process": "Steps of this sort occur in a precursor's half-cycle of atomic layer deposition. These molecules and this surface are one of many combinations that were calculated for comparison, and need not be a working process.", "equation": "Si–H* + SiH₂Me₂ → Si–SiHMe₂* + H₂", "notation": "A star marks what is bound to the surface. Me is methyl.", "surface": "Si(100)-(2×1), with one H on each dimer atom", "molecules": ["SiH₂Me₂, dimethylsilane", "H₂, hydrogen"], "series": [{"series": "on several surfaces: SiH₂Me₂ binds at X–H and loses H as H₂", "what_changes": "the surface", "here": "Si(100)-(2×1), with one H on each dimer atom"}, {"series": "on Si(100)-(2×1), with one H on each dimer atom: SiMe₂L₂ binds at Si–H and loses L as HL", "what_changes": "the ligand L", "here": "H"}, {"series": "on Si(100)-(2×1), with one H on each dimer atom: a precursor of Si binds at Si–H and loses H as H₂", "what_changes": "the rest of the precursor", "here": "SiH₂Me₂"}], "method": {"slab": "The slab was cut from the bulk crystal, with 7 atomic layers and an H-capped back. The lowest 2 layers and their H are held. The cell has r²SCAN+rVV10's own lattice constants. This is the flat monohydride, whereas a wafer that was last cleaned in HF is rougher and richer in H. For this record DFT relaxed all but the 32 held atoms of the slab's 80 (Si₅₆H₂₄), in a periodic cell of 10.87 by 10.87 Å at 90° (1.18 nm²) that is 27.5 Å high. Any DFT that went into making the slab beforehand, as for its lattice constants, was done in our DFT code, another plane-wave PAW code.", "dft": "Plane-wave PAW DFT in VASP 6.6.1, with a cutoff of 500 eV, a 2×2 mesh of k-points shifted from Γ by 0.5 and 0.5 of a step, Gaussian smearing of 0.01 eV and a dipole correction. Each gas is one molecule in a box, at the same cutoff. The PAW datasets are VASP's C_GW_new, H_GW and Si, whose projectors are applied in real space on slabs. Structures were converged on r²SCAN+rVV10's own forces, to 0.03 eV/Å unless a doubt says otherwise, by our optimiser, in which a learned potential only chooses the next point. Each energy is then a single point from a fresh start, with its total moment held at a whole number. Where a closed shell on a slab had orbitals that polarise easily, or a narrow gap, a start with opposed moments was tried too, and a triplet if that won, if the gap was narrow or, in r²SCAN+rVV10, if one atom had filled and empty levels close together. A molecule with a small gap was tried at other total moments. Other methods began from r²SCAN+rVV10's moments, and on a slab kept an open shell's total. The lowest state is given, and that search can miss a lower one. The values in HSE06-D3(BJ), rev-vdW-DF2 and RPBE are such single points on r²SCAN+rVV10's structures, and not those methods' own minima or saddles. RPBE has no dispersion term, so can put a state that dispersion binds, as it does a large adsorbed molecule, far too high. Short launches in RPBE start each run, seed its spins, and print the charges of r²SCAN+rVV10's orbitals, which they then hold still. Their energies and forces, of which VASP can warn, aren't used.", "search": "Paths were searched with the potential PET-MAD (PET-MAD-S 1.6, learned from r²SCAN without spin), with D3(BJ) added. From 2 choices of reacting atoms it relaxed 224 poses with the bonds half made, tried to climb from 32 of them to saddles, and drove the bonds from 20 other starts, and found 13 paths, repeats included. A second learned potential made 177 further searches for saddles and relaxed 200 poses of the adsorbed gas. The path that is given began as the second potential's proposal. 10 of the lowest paths were then tried in DFT. The record gives one that runs downhill from the gas if there is one, and otherwise the lowest, preferring those without side reactions. Each saddle has a negative curvature in DFT, and was followed down on both sides. A lower path, or another reaction altogether, may exist. Any barrier between the gas and the path's start wasn't searched for in DFT.", "clusters": "A value “on a cluster” is the slab's in HSE06-D3(BJ), plus the named method's less HSE06-D3(BJ)'s on C2H22Si6, which is cut from each structure around the reacting atoms, with H on its 11 cut bonds. A gas is its own cluster. Those runs are PySCF's, all-electron and scalar-relativistic (X2C), with density fitting and no counterpoise correction. The functionals are in x2c-TZVPPall with added diffuse functions, and the VV10 and rVV10 terms are evaluated on densities that were converged without them. CCSD(T) is on restricted Hartree–Fock orbitals in x2c-TZVPPall, with a frozen core, and without the empty natural orbitals that MP2 and HSE06 hardly fill. MP2 adds those orbitals and the step to x2c-QZVPPall with diffuse functions, without extrapolating. Whatever the cluster leaves out, such as most of a molecule's binding by dispersion, stays the hybrid's. As a test of the cut, the change from r²SCAN+rVV10 to HSE06-D3(BJ) in the barrier differs by 0.11 eV between cluster and slab, or 5% of that value. In six other cases, ωB97M-V's values on a cluster lay a mean 0.07 eV (6%) from its values on the whole slab in our DFT code, mostly binding more, and 0.19 eV (25%) for one adsorption.", "zero_point_terms": "They are harmonic, from the vibrations of 18 atoms at and around the reacting bonds, with all the others held. Each is for r²SCAN+rVV10's own states, and needn't suit a method whose value is between others. DFT's are from central differences of 0.03 Å, which soften the turning of an X–H, so that a free H₂'s or HF's reads up to about 200i cm⁻¹. "}, "known_errors": ["This sort of step hasn't been checked against measurements. Where 17 of our saddles' energies from the gas were set against experiments, mostly for small molecules on silicon and metals, r²SCAN+rVV10 was off by 0.38 eV on average (70% of their mean size), and too low in 16. On the same structures the error was 0.30 eV (55%) in rev-vdW-DF2, 0.28 eV (51%) in RPBE. These checks, and any counts of repeated searches, are from calculations in our DFT code, another code. On our DFT code's structures for 81 cases, VASP's barriers and energies differed from that code's by a mean 0.016 eV in r²SCAN+rVV10 (1.4% of their mean size), by 0.009 eV or less in HSE06-D3(BJ) and RPBE (under 1%), and by 0.031 eV in rev-vdW-DF2 (3%). In the 38 quickest of 64 cases that were repeated whole, r²SCAN+rVV10's values differed by a median 0.013 eV (1%). But three of those searches ended with another path or site, and had values up to fourfold, or 1.5 eV, apart.", "In 97 random steps of this kind, searched with one potential, a second search with twice the tries found a path more than 0.1 eV lower, or one with no barrier, in 16, where barriers averaged 0.9 eV. Three slower ones hadn't ended, and neither search can find a mechanism that wasn't among its routes.", "In our DFT code, a finer k-mesh moved barriers and reaction energies by under 0.01 eV on average (under 1%), and by 0.17 eV at most.", "Energies are electronic ones, extrapolated to no smearing, with no zero-point, thermal or entropy terms and no spin–orbit coupling. They hold for this slab and coverage, and the slab's size wasn't varied for this case."], "reacting_bonds": {"site_and_mechanism": "at a SiH bonded to three Si, with that group's own hydrogen", "bonds_to_form": ["H79–H82", "Si81–Si55"], "bonds_to_break": ["Si55–H79", "Si81–H82"]}, "outcome": "One saddle was found on the path.", "values": [{"quantity": "barrier", "definition": "The energy of the saddle less that of the path's start.", "eV": {"r²SCAN+rVV10": 2.3, "CCSD(T) on a cluster": 2.62, "HSE06-D3(BJ)": 2.22, "rev-vdW-DF2": 2.09, "RPBE": 2.4, "ωB97M-V on a cluster": 2.5}, "agreement": "The slab's 3 methods with dispersion span 0.21 eV, or 9% of r²SCAN+rVV10's value.", "zero_point_term_to_add_eV": {"r²SCAN+rVV10": -0.06}}, {"quantity": "saddle's energy from the gas", "definition": "The energy of the saddle less that of the reactants apart. It's negative where the saddle lies below the gas's level.", "eV": {"r²SCAN+rVV10": 2.03, "CCSD(T) on a cluster": 2.27, "HSE06-D3(BJ)": 1.82, "rev-vdW-DF2": 1.78, "RPBE": 2.63, "ωB97M-V on a cluster": 2.14}, "agreement": "The slab's 3 methods with dispersion agree on the sign, and span 0.25 eV, or 12% of r²SCAN+rVV10's value. RPBE, without dispersion, has the same sign as r²SCAN+rVV10.", "zero_point_term_to_add_eV": {"r²SCAN+rVV10": -0.04}}, {"quantity": "reverse barrier", "definition": "The energy of the saddle less that of the path's end.", "eV": {"r²SCAN+rVV10": 2.29, "CCSD(T) on a cluster": 2.56, "HSE06-D3(BJ)": 2.25, "rev-vdW-DF2": 2.16, "RPBE": 2.47, "ωB97M-V on a cluster": 2.38}, "agreement": "The slab's 3 methods with dispersion span 0.13 eV, or 6% of r²SCAN+rVV10's value.", "zero_point_term_to_add_eV": {"r²SCAN+rVV10": 0.08}}, {"quantity": "largest rise", "definition": "Each method's own largest rise from one state to a later one, between the reactants and the products, among the states that it calculated. In r²SCAN+rVV10 it's from the path's start to the saddle.", "eV": {"r²SCAN+rVV10": 2.3, "CCSD(T) on a cluster": 2.62, "HSE06-D3(BJ)": 2.22, "rev-vdW-DF2": 2.09, "RPBE": 2.63, "ωB97M-V on a cluster": 2.5}, "agreement": "The slab's 3 methods with dispersion span 0.21 eV, or 9% of r²SCAN+rVV10's value.", "zero_point_term_to_add_eV": {"r²SCAN+rVV10": -0.06}}, {"quantity": "adsorption energy", "definition": "The energy of the path's start less that of the reactants apart. It's negative where the gas binds, before it reacts. Only places near the reacting sites were searched.", "eV": {"r²SCAN+rVV10": -0.27, "CCSD(T) on a cluster": -0.35, "HSE06-D3(BJ)": -0.4, "rev-vdW-DF2": -0.3, "RPBE": 0.23, "ωB97M-V on a cluster": -0.37}, "agreement": "The slab's 3 methods with dispersion agree on the sign, and span 0.13 eV, or 48% of r²SCAN+rVV10's value. RPBE, without dispersion, has the opposite sign to r²SCAN+rVV10.", "zero_point_term_to_add_eV": {"r²SCAN+rVV10": 0.02}}, {"quantity": "reaction energy", "definition": "The energy of the products apart less that of the reactants apart. It's negative where the step releases energy. The surface after was relaxed from this path's end, and may not be in its lowest form.", "eV": {"r²SCAN+rVV10": -0.25, "CCSD(T) on a cluster": -0.26, "HSE06-D3(BJ)": -0.39, "rev-vdW-DF2": -0.34, "RPBE": 0.16, "ωB97M-V on a cluster": -0.21}, "agreement": "The slab's 3 methods with dispersion agree on the sign, and span 0.14 eV, or 56% of r²SCAN+rVV10's value. RPBE, without dispersion, has the opposite sign to r²SCAN+rVV10.", "zero_point_term_to_add_eV": {"r²SCAN+rVV10": -0.13}}, {"quantity": "reaction energy before anything leaves", "definition": "The energy of the path's end less that of the reactants apart.", "eV": {"r²SCAN+rVV10": -0.26, "CCSD(T) on a cluster": -0.29, "HSE06-D3(BJ)": -0.43, "rev-vdW-DF2": -0.37, "RPBE": 0.16, "ωB97M-V on a cluster": -0.24}, "agreement": "The slab's 3 methods with dispersion agree on the sign, and span 0.17 eV, or 65% of r²SCAN+rVV10's value. RPBE, without dispersion, has the opposite sign to r²SCAN+rVV10.", "zero_point_term_to_add_eV": {"r²SCAN+rVV10": -0.11}}, {"quantity": "desorption energy of what leaves", "definition": "The energy of the products apart less that of the path's end. It includes the surface's relaxation afterwards, and no barrier to it was searched for.", "eV": {"r²SCAN+rVV10": 0.02, "CCSD(T) on a cluster": 0.03, "HSE06-D3(BJ)": 0.04, "rev-vdW-DF2": 0.03, "RPBE": 0.01, "ωB97M-V on a cluster": 0.03}, "agreement": "The slab's 3 methods with dispersion agree on the sign, and span 0.02 eV.", "zero_point_term_to_add_eV": {"r²SCAN+rVV10": -0.02}}], "rate_constants": {"about": "log₁₀ of rates in s⁻¹ over one saddle at one site, by harmonic transition-state theory. Each takes its method's energies, and r²SCAN+rVV10's quantum vibrations of the atoms that the zero-point terms cover, with those under 50 cm⁻¹ raised to that. The spread is that of the methods with dispersion. It isn't the whole error, since tunnelling, other paths, anharmonic motion and the other atoms' entropy are left out. None is given where a barrier is too low for the theory, or from a molecule that the method binds by under 3kT. They haven't been checked against measurements, and aren't rates of growth or etching.", "tables": [{"of": "From the gas over the saddle. It's for a free site and an ideal gas at 1 Torr, and holds while adsorbed molecules mostly desorb again. None is given where they would mostly fill the site.", "rates": [{"celsius": 100, "log10_per_second": {"r²SCAN+rVV10": -25.2, "CCSD(T) on a cluster": -28.5, "HSE06-D3(BJ)": -22.5, "rev-vdW-DF2": -22.0, "RPBE": -33.4, "ωB97M-V on a cluster": -26.7}, "spread_in_decades": 6.5}, {"celsius": 200, "log10_per_second": {"r²SCAN+rVV10": -19.3, "CCSD(T) on a cluster": -21.9, "HSE06-D3(BJ)": -17.1, "rev-vdW-DF2": -16.7, "RPBE": -25.8, "ωB97M-V on a cluster": -20.5}, "spread_in_decades": 5.2}, {"celsius": 300, "log10_per_second": {"r²SCAN+rVV10": -15.4, "CCSD(T) on a cluster": -17.5, "HSE06-D3(BJ)": -13.6, "rev-vdW-DF2": -13.3, "RPBE": -20.7, "ωB97M-V on a cluster": -16.4}, "spread_in_decades": 4.2}, {"celsius": 400, "log10_per_second": {"r²SCAN+rVV10": -12.7, "CCSD(T) on a cluster": -14.5, "HSE06-D3(BJ)": -11.1, "rev-vdW-DF2": -10.9, "RPBE": -17.2, "ωB97M-V on a cluster": -13.5}, "spread_in_decades": 3.6}]}, {"of": "From the path's start over the saddle. The molecule can desorb instead, so this doesn't rank gases by how readily they react.", "rates": [{"celsius": 100, "log10_per_second": {"r²SCAN+rVV10": -17.5, "CCSD(T) on a cluster": -21.8, "HSE06-D3(BJ)": -16.3, "rev-vdW-DF2": -14.6, "RPBE": null, "ωB97M-V on a cluster": -20.2}, "spread_in_decades": 7.2}, {"celsius": 200, "log10_per_second": {"r²SCAN+rVV10": -11.0, "CCSD(T) on a cluster": -14.4, "HSE06-D3(BJ)": -10.1, "rev-vdW-DF2": -8.7, "RPBE": null, "ωB97M-V on a cluster": -13.1}, "spread_in_decades": 5.7}, {"celsius": 300, "log10_per_second": {"r²SCAN+rVV10": -6.8, "CCSD(T) on a cluster": -9.6, "HSE06-D3(BJ)": -6.0, "rev-vdW-DF2": -4.9, "RPBE": null, "ωB97M-V on a cluster": -8.5}, "spread_in_decades": 4.7}, {"celsius": 400, "log10_per_second": {"r²SCAN+rVV10": -3.8, "CCSD(T) on a cluster": -6.2, "HSE06-D3(BJ)": -3.2, "rev-vdW-DF2": -2.2, "RPBE": null, "ωB97M-V on a cluster": -5.3}, "spread_in_decades": 4.0}]}]}, "notes": ["Where two minima follow each other on the path, the saddle between them wasn't located. They can differ in conformation or in bonding.", "A separate search over sites and conformers found no product of this equation alone that lies more than 0.05 eV below this path's.", "HSE06-D3(BJ)'s exact exchange is on VASP's coarser grid (PRECFOCK = Fast). "], "states": {"about": "All of these are r²SCAN+rVV10's, unless a key names another method. An atom's number is its place in the cell, and a bonded neighbour is any atom within about 1.3 times the sum of the covalent radii, which at a saddle can be a mere contact. Energies count from the surface before the step, with any arriving gas far away. An imaginary wavenumber is from DFT's curvature along a direction that the optimiser's model gave, so its size is roughly a lower limit. Stiff vibrations are the harmonic ones above 1300 cm⁻¹, of the atoms around the reacting bonds alone. A slab's gap and edges are those of the whole thin slab at its k-points, surface states and underside included, so they aren't the material's own. Those points omit Γ, so they can overstate even the slab's gap, and serve only to compare states. Where a molecule has no bound empty level, its LUMO is a state of its box. The dipole is the whole cell's, and is positive where its positive end is on top. Bader's charges are left out where their basins were doubtful, and on a slab with covalent bonds between like atoms, where their signs can mislead. Hirshfeld's are on another scale, and are usually several times smaller. ", "in_order": [{"state": "the surface before the step", "is": "a minimum", "lengths_Å": {"Si55–H79": 1.49}, "stiff_vibrations_per_cm": [2120, 2153, 2160], "bonded_neighbours_Å": {"Si55": "H79 1.49, Si47 2.35, Si42 2.36, Si54 2.41", "H79": "Si55 1.49"}, "hirshfeld_charges_e": {"Si55": 0.07, "H79": -0.07}, "gap_eV": {"r²SCAN+rVV10": 1.69, "HSE06-D3(BJ)": 2.12}, "band_edges_from_the_vacuum_eV": {"r²SCAN+rVV10": {"highest_filled": -5.25, "lowest_empty": -3.56}, "HSE06-D3(BJ)": {"highest_filled": -5.5, "lowest_empty": -3.38}}, "dipole_e_Å": 0.04}, {"state": "the arriving gas", "is": "a molecule of SiC₂H₈", "lengths_Å": {"Si81–H82": 1.49}, "bonded_neighbours_Å": {"Si81": "H82 1.49, H83 1.49, C88 1.87, C84 1.87", "H82": "Si81 1.49"}, "hirshfeld_charges_e": {"Si81": 0.34, "H82": -0.09}, "homo_lumo_gap_eV": {"r²SCAN+rVV10": 7.64, "HSE06-D3(BJ)": 7.96}}, {"state": "the path's start", "is": "a minimum", "energy_eV": -0.27, "lengths_Å": {"H79–H82": 2.71, "Si81–Si55": 4.13, "Si55–H79": 1.49, "Si81–H82": 1.49}, "bonded_neighbours_Å": {"Si55": "H79 1.49, Si47 2.35, Si42 2.36, Si54 2.40", "H79": "Si55 1.49", "Si81": "H82 1.49, H83 1.49, C84 1.87, C88 1.87", "H82": "Si81 1.49"}, "hirshfeld_charges_e": {"Si55": 0.07, "H79": -0.07, "Si81": 0.33, "H82": -0.09}, "gap_eV": {"r²SCAN+rVV10": 1.69, "HSE06-D3(BJ)": 2.12}, "dipole_e_Å": 0.16}, {"state": "the saddle", "is": "a saddle", "energy_eV": 2.03, "lengths_Å": {"H79–H82": 0.8, "Si81–Si55": 3.77, "Si55–H79": 2.36, "Si81–H82": 2.1}, "angles_deg": {"Si55–H79–H82": 169, "Si81–H82–H79": 97, "H79–Si55–Si81": 36, "H82–Si81–Si55": 57}, "imaginary_wavenumber_per_cm": 343, "bonded_neighbours_Å": {"Si55": "Si42 2.38, Si47 2.38, Si54 2.42", "H79": "H82 0.80", "Si81": "H83 1.47, H76 1.70, C88 1.85, C84 1.86", "H82": "H79 0.80"}, "hirshfeld_charges_e": {"Si55": -0.08, "H79": -0.01, "Si81": 0.4, "H82": -0.03}, "gap_eV": {"r²SCAN+rVV10": 1.19, "HSE06-D3(BJ)": 1.57}, "dipole_e_Å": 0.58, "other_bonds_since_the_reactants": "H76–Si81 formed"}, {"state": "intermediate 1", "is": "a minimum", "energy_eV": 1.88, "lengths_Å": {"H79–H82": 0.75, "Si81–Si55": 4.02, "Si55–H79": 3.25, "Si81–H82": 3.24}, "other_bonds_since_the_reactants": "H76–Si81 formed"}, {"state": "the path's end", "is": "a minimum", "energy_eV": -0.26, "lengths_Å": {"H79–H82": 0.74, "Si81–Si55": 2.35, "Si55–H79": 5.59, "Si81–H82": 5.57}, "bonded_neighbours_Å": {"Si55": "Si81 2.35, Si42 2.36, Si47 2.36, Si54 2.41", "H79": "H82 0.74", "Si81": "H83 1.49, C88 1.87, C84 1.87, Si55 2.35", "H82": "H79 0.74"}, "hirshfeld_charges_e": {"Si55": 0.0, "H79": 0.0, "Si81": 0.27, "H82": 0.0}, "gap_eV": {"r²SCAN+rVV10": 1.69, "HSE06-D3(BJ)": 2.12}, "dipole_e_Å": 0.23}, {"state": "the surface after the step", "is": "a minimum", "lengths_Å": {"Si81–Si55": 2.35}, "bonded_neighbours_Å": {"Si55": "Si81 2.35, Si42 2.36, Si47 2.36, Si54 2.41", "Si81": "H83 1.49, C88 1.87, C84 1.87, Si55 2.35"}, "hirshfeld_charges_e": {"Si55": 0.0, "Si81": 0.27}, "gap_eV": {"r²SCAN+rVV10": 1.69, "HSE06-D3(BJ)": 2.12}, "band_edges_from_the_vacuum_eV": {"r²SCAN+rVV10": {"highest_filled": -4.96, "lowest_empty": -3.27}, "HSE06-D3(BJ)": {"highest_filled": -5.21, "lowest_empty": -3.09}}, "dipole_e_Å": 0.23}, {"state": "the leaving gas", "is": "a molecule of H₂", "lengths_Å": {"H79–H82": 0.74}, "stiff_vibrations_per_cm": [4376], "bonded_neighbours_Å": {"H79": "H82 0.74", "H82": "H79 0.74"}, "hirshfeld_charges_e": {"H79": 0.0, "H82": 0.0}, "homo_lumo_gap_eV": {"r²SCAN+rVV10": 10.86, "HSE06-D3(BJ)": 11.46}}]}, "structures": {"about": "Positions in Å of the reacting groups and the atoms that hold them, with the vacuum along +z. The slab is periodic in its plane, so two bonded atoms may be printed a cell apart. The minima and saddles are r²SCAN+rVV10's.", "the path's start": "Si42 6.87 9.44 13.74; Si47 9.59 12.15 13.71; Si54 10.38 8.65 14.93; Si55 8.68 10.36 14.93; H76 5.27 13.76 16.33; H79 8.35 10.73 16.34; Si81 5.88 11.04 17.89; H82 6.60 9.76 18.16; H83 5.64 11.09 16.41; C84 4.24 11.04 18.79; H85 3.66 11.93 18.54; H86 4.40 11.02 19.87; H87 3.64 10.16 18.53; C88 6.93 12.48 18.43; H89 7.20 12.37 19.49; H90 6.39 13.43 18.33; H91 7.86 12.56 17.86", "the saddle": "Si42 6.96 9.49 13.76; Si47 9.54 12.07 13.77; Si54 10.31 8.72 14.96; Si55 8.60 10.42 15.21; H76 5.23 13.80 16.27; H79 7.44 10.66 17.25; Si81 6.04 12.52 17.02; H82 6.94 10.81 17.86; H83 5.88 11.57 15.91; C84 4.82 12.49 18.43; H85 4.75 13.47 18.89; H86 5.11 11.77 19.19; H87 3.83 12.21 18.05; C88 7.64 13.44 17.25; H89 8.40 12.80 17.69; H90 7.47 14.31 17.88; H91 8.02 13.79 16.28", "the path's end": "Si42 6.89 9.43 13.70; Si47 9.58 12.15 13.73; Si54 10.35 8.68 14.93; Si55 8.64 10.38 14.96; H76 5.30 13.73 16.34; H79 11.32 7.14 18.64; Si81 7.77 10.83 17.10; H82 10.96 6.77 19.18; H83 6.30 10.99 16.91; C84 8.11 9.37 18.22; H85 7.63 9.51 19.20; H86 9.18 9.25 18.38; H87 7.72 8.44 17.80; C88 8.45 12.41 17.84; H89 9.53 12.34 18.01; H90 7.96 12.62 18.80; H91 8.27 13.27 17.18"}, "run_times": ["search for the step's paths with the learned potential PET-MAD and D3(BJ) (91 atoms): 3,606 s on 16 vCPUs (AMD EPYC).", "first guesses at the step's saddles with the learned potential PET-MAD and D3(BJ) (91 atoms): 277 s on 16 vCPUs (AMD EPYC).", "searches for saddles and their ends with a learned potential, and not DFT, 3 runs (91 atoms): 34 to 180 s each on one shared H100.", "relaxations with a learned potential, and not DFT, 2 runs (89 to 91 atoms): 8 to 36 s each on one shared H100.", "checks of the proposed structures with the learned potential PET-MAD and D3(BJ), 2 runs (91 atoms): 29 to 47 s each on 8 vCPUs (AMD EPYC, Intel Xeon).", "search for the lowest product with the learned potential PET-MAD and D3(BJ) (91 atoms): 224 s on 16 vCPUs (AMD EPYC).", "single points of a molecule or a capped cluster in HSE06-D3(BJ), ωB97M-V, r²SCAN+rVV10, in a triple-zeta basis, in PySCF, 7 runs (2 to 30 atoms): 8 to 352 s each on 8 vCPUs (AMD EPYC, Intel Xeon).", "CCSD(T) of a molecule or a capped cluster in a triple-zeta basis, with MP2 in a quadruple-zeta one, in PySCF, 3 runs (2 to 19 atoms): 6 to 148 s each on 8 vCPUs (AMD EPYC).", "CCSD(T) of a molecule or a capped cluster in a triple-zeta basis, with MP2 in a quadruple-zeta one, in PySCF, 4 runs (28 to 30 atoms): 779 to 1,134 s each on 16 vCPUs (Intel Xeon)."]}